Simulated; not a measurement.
{"material": "Tl(0001) on AlF₃(11−20) (rhombohedral trifluoride structure)", "family": "metal films on oxides and halides", "design": {"metal": "Tl(0001)", "substrate": "AlF3(11-20)"}, "interface": "Tl(0001) on AlF₃(11−20) (rhombohedral trifluoride structure)", "metal_structure": "hcp", "model": "A clean film on a clean face, at 0 K. It is strained to a common cell with at least six of its atoms to a layer, and never to a smaller one or a multiple of that, even where the two lattices match, so it usually meets the face at many different sites. The work of adhesion is the work to part them, or twice the metal's surface energy if that is less. The contact angle follows from it by the Young–Dupré equation.", "method": "r²SCAN+rVV10 with PAW at 450 eV, in the DFT code. The learned potential PET-MAD searched for the face's reconstruction and the film's placing, and DFT relaxed the lowest that it found, with the ceramic's lower half held and the film's outer layers rigid. There is no dipole correction. Each material's crystal and surface energy, and an insulator's band edges, were calculated once beforehand, and aren't among this design's timed runs.", "check_against_measurements": {"summary": "The work of adhesion was compared with published wetting, mostly read at second hand (Harding 1970, Ogino 1973, Li 1992, Gladkikh 2015, and others). Nearly all is of liquid drops, whose works were divided by 0.78, the median ratio of the liquids' measured tensions to the calculated surface energies. On 46 pairs, changes were 0.73 J/m² off, against 0.84 for predicting none, but changes of substrate alone were no better than predicting none, and Fe, Co and Ni on silica came out about 1 J/m² too low. So the least change is supported only for a change of metal. A single contact angle, fitted to all pairs, does better, at 0.60. Pairs that reacted in the laboratory were left out, though some are allowed here, such as Ti on MgO. The angle was not scored, and the height and the barrier are unchecked. Three pairs that were found later, on Y₂O₃ and BaTiO₃, were missed by 0.4 to 0.6 J/m², and leave those figures nearly as they are. Only 16 of the listed crystals were compared, so the rest are unchecked, as are films of Sb, Bi and compounds.", "properties": {"work of adhesion": {"bar": "missed, with an error in a change of 0.73 J/m² where at most 0.45 was allowed, and 73% of signs right where 80% were needed", "least_change_taken_as_resolved": "0.8 J/m²"}}, "failed": {"a work of adhesion's change between two substrates": "an error in a change of 0.68 J/m², against a bar of 0.45 and 0.60 for predicting no change"}}, "warnings": ["A barrier below about 1 eV may be no barrier at all, since r²SCAN's Fermi level stops near its own conduction edge, which lies up to 0.8 eV below HSE06's."], "work_of_adhesion_J_per_m2": 0.21, "work_to_part_J_per_m2": 0.21, "work_to_part_before_sides_relax_J_per_m2": 0.22, "work_to_part_by_PET_MAD_J_per_m2": 0.34, "given_back_as_sides_relax_J_per_m2": {"film": 0.0, "ceramic": 0.0}, "contact_angle_degrees": 123, "metal_surface_energy_J_per_m2": 0.47, "ceramic_surface_energy_mean_of_both_faces_J_per_m2": 1.27, "first_layer_above_highest_ceramic_atom_angstrom": 2.85, "first_layer_to_nearest_ceramic_atom": {"Tl–F": {"least_angstrom": 3.18, "mean_angstrom": 3.38, "film_atoms": 10, "film_atoms_near_the_least": 8, "near_means_within_angstrom": 0.35}, "Tl–Al": {"least_angstrom": 4.42, "mean_angstrom": 4.55, "film_atoms": 10, "film_atoms_near_the_least": 10, "near_means_within_angstrom": 0.35}}, "in_the_top_angstrom_of_a_cell_of_the_bare_face": "3 F", "area_angstrom2": 103.9, "film_principal_strains": [0.0223, -0.0361], "angle_as_laid_between_film_shortest_in_plane_bond_and_face_shortest_repeat_degrees": 24.2, "k_mesh": [4, 2, 1], "electron_barrier_with_HSE06_edges_eV": 0.75, "ceramic_HSE06_gap_on_its_mesh_eV": 10.71, "barrier_range_over_the_middle_atoms_eV": 0.21, "barrier_definition": "The bulk's HSE06 conduction edge, lined up on the electrostatic potential at the slab's middle atoms, less the slab's r²SCAN+rVV10 Fermi level. The range is the span of those atoms' line-ups. That span is between single sites of a thin, relaxed slab, and isn't the mean's error. In 173 test designs the innermost atoms alone moved the mean by at most about 0.25 eV.", "bulk_HSE06_and_r2SCAN_edges_seconds_on_16_CPUs": 45, "crystals": ["AlF₃ is indexed in R-3c, with a = 4.802 Å, c = 12.491 Å, as DFT relaxed it. It started from the Crystallography Open Database's entry 1000467, which PET-MAD relaxed first."], "structure_relaxed_by_PET_MAD": {"cell_angstrom": [[-6.934, 0.0, 0.0], [-0.851, -14.982, 0.0], [0.0, 0.0, 32.017]], "elements": ["F", "F", "F", "F", "F", "F", "F", "F", "F", "Al", "Al", "Al", "Al", "Al", "Al", "F", "F", "F", "F", "F", "F", "F", "F", "F", "F", "F", "F", "F", "F", "F", "F", "F", "F", "Al", "Al", "Al", "Al", "Al", "Al", "F", "F", "F", "F", "F", "F", "F", "F", "F", "F", "F", "F", "F", "F", "F", "F", "F", "F", "Al", "Al", "Al", "Al", "Al", "Al", "F", "F", "F", "F", "F", "F", "F", "F", "F", "F", "F", "F", "F", "F", "F", "F", "F", "F", "Al", "Al", "Al", "Al", "Al", "Al", "F", "F", "F", "F", "F", "F", "F", "F", "F", "Tl", "Tl", "Tl", "Tl", "Tl", "Tl", "Tl", "Tl", "Tl", "Tl", "Tl", "Tl", "Tl", "Tl", "Tl", "Tl", "Tl", "Tl", "Tl", "Tl", "Tl", "Tl", "Tl", "Tl", "Tl", "Tl", "Tl", "Tl", "Tl", "Tl", "Tl", "Tl", "Tl", "Tl", "Tl", "Tl", "Tl", "Tl", "Tl", "Tl"], "positions_angstrom": [[-4.504, -9.116, 5.5], [-4.22, -4.122, 5.5], [-4.787, -14.11, 5.5], [-6.75, -5.866, 5.5], [-6.466, -0.872, 5.5], [-7.034, -10.86, 5.5], [-2.302, -9.988, 6.392], [-2.018, -4.994, 6.392], [-2.585, -14.982, 6.392], [-7.488, -10.045, 6.85], [-7.205, -5.051, 6.85], [-6.921, -0.057, 6.85], [-4.048, -9.931, 6.85], [-3.765, -4.937, 6.85], [-4.332, -14.925, 6.85], [-5.768, -9.989, 7.476], [-5.485, -4.994, 7.476], [-5.201, -0.0, 7.476], [-0.776, -8.458, 7.646], [-0.492, -3.464, 7.646], [-1.06, -13.452, 7.646], [-3.543, -6.525, 7.646], [-3.259, -1.53, 7.646], [-3.827, -11.519, 7.646], [-0.717, -6.025, 8.249], [-0.434, -1.031, 8.249], [-1.001, -11.019, 8.249], [-3.602, -8.957, 8.248], [-3.318, -3.963, 8.248], [-3.886, -13.951, 8.248], [-5.626, -7.491, 8.707], [-5.343, -2.497, 8.707], [-5.91, -12.485, 8.707], [-3.899, -7.464, 9.167], [-3.616, -2.469, 9.167], [-4.183, -12.458, 9.167], [-7.353, -7.519, 9.167], [-7.069, -2.525, 9.167], [-7.637, -12.513, 9.167], [-2.159, -7.491, 9.636], [-1.876, -2.497, 9.636], [-2.443, -12.486, 9.636], [-7.094, -8.992, 10.129], [-6.81, -3.998, 10.129], [-7.378, -13.987, 10.129], [-4.158, -5.99, 10.129], [-3.874, -0.996, 10.129], [-4.442, -10.984, 10.129], [-4.279, -8.44, 10.678], [-3.995, -3.446, 10.679], [-4.564, -13.433, 10.678], [-6.974, -6.543, 10.677], [-6.691, -1.549, 10.678], [-7.259, -11.537, 10.678], [-2.299, -9.986, 11.134], [-2.016, -4.992, 11.134], [-1.732, 0.004, 11.131], [-7.49, -10.014, 11.547], [-7.206, -5.021, 11.547], [-6.923, -0.025, 11.546], [-4.044, -9.963, 11.547], [-3.76, -4.969, 11.547], [-4.328, -14.955, 11.546], [-5.767, -9.991, 12.054], [-5.484, -4.996, 12.054], [-6.052, -14.983, 12.053], [-0.854, -8.521, 12.515], [-0.57, -3.525, 12.512], [-1.141, -13.514, 12.513], [-3.456, -6.46, 12.518], [-3.171, -1.468, 12.509], [-3.739, -11.457, 12.513], [-0.633, -5.921, 13.142], [-0.35, -0.925, 13.14], [-0.919, -10.916, 13.141], [-3.681, -9.061, 13.137], [-3.4, -4.065, 13.138], [-3.968, -14.054, 13.138], [-5.621, -7.489, 13.296], [-5.339, -2.496, 13.295], [-5.908, -12.487, 13.296], [-3.894, -7.468, 13.872], [-3.611, -2.467, 13.865], [-4.181, -12.458, 13.87], [-7.347, -7.517, 13.868], [-7.065, -2.52, 13.864], [-7.635, -12.51, 13.867], [-2.154, -7.495, 14.377], [-1.872, -2.504, 14.37], [-2.442, -12.496, 14.378], [-4.334, -6.817, 15.346], [-4.044, -1.792, 15.331], [-4.618, -11.775, 15.331], [-6.905, -8.174, 15.34], [-6.627, -3.155, 15.347], [-7.191, -13.153, 15.345], [-13.026, -17.613, 18.07], [-9.55, -17.599, 18.04], [-7.669, -20.617, 18.192], [-11.13, -20.596, 18.085], [-9.219, -23.598, 18.04], [-7.277, -26.592, 18.04], [-12.681, -23.592, 18.118], [-10.758, -26.595, 18.086], [-7.994, -14.604, 18.077], [-11.466, -14.608, 18.196], [-13.435, -15.68, 20.997], [-9.963, -15.689, 20.991], [-8.072, -18.671, 20.982], [-11.522, -18.671, 20.992], [-9.615, -21.686, 20.987], [-7.724, -24.657, 20.971], [-13.06, -21.673, 20.996], [-11.174, -24.677, 20.991], [-9.258, -27.678, 20.977], [-12.734, -27.641, 20.988], [-13.121, -17.685, 23.758], [-9.654, -17.685, 23.758], [-7.745, -20.682, 23.758], [-11.212, -20.682, 23.758], [-9.302, -23.678, 23.758], [-7.392, -26.675, 23.758], [-12.768, -23.678, 23.758], [-10.859, -26.675, 23.758], [-8.098, -14.689, 23.758], [-11.564, -14.689, 23.758], [-13.239, -15.688, 26.517], [-9.772, -15.688, 26.517], [-7.862, -18.684, 26.517], [-11.329, -18.684, 26.517], [-9.419, -21.68, 26.517], [-7.509, -24.677, 26.517], [-12.886, -21.68, 26.517], [-10.976, -24.677, 26.517], [-9.066, -27.674, 26.517], [-12.533, -27.674, 26.517]]}, "structure_relaxed_by_DFT": {"cell_angstrom": [[-6.934, 0.0, 0.0], [-0.851, -14.982, 0.0], [0.0, 0.0, 32.017]], "elements": ["F", "F", "F", "F", "F", "F", "F", "F", "F", "Al", "Al", "Al", "Al", "Al", "Al", "F", "F", "F", "F", "F", "F", "F", "F", "F", "F", "F", "F", "F", "F", "F", "F", "F", "F", "Al", "Al", "Al", "Al", "Al", "Al", "F", "F", "F", "F", "F", "F", "F", "F", "F", "F", "F", "F", "F", "F", "F", "F", "F", "F", "Al", "Al", "Al", "Al", "Al", "Al", "F", "F", "F", "F", "F", "F", "F", "F", "F", "F", "F", "F", "F", "F", "F", "F", "F", "F", "Al", "Al", "Al", "Al", "Al", "Al", "F", "F", "F", "F", "F", "F", "F", "F", "F", "Tl", "Tl", "Tl", "Tl", "Tl", "Tl", "Tl", "Tl", "Tl", "Tl", "Tl", "Tl", "Tl", "Tl", "Tl", "Tl", "Tl", "Tl", "Tl", "Tl", "Tl", "Tl", "Tl", "Tl", "Tl", "Tl", "Tl", "Tl", "Tl", "Tl", "Tl", "Tl", "Tl", "Tl", "Tl", "Tl", "Tl", "Tl", "Tl", "Tl"], "positions_angstrom": [[-4.504, -9.116, 5.5], [-4.22, -4.122, 5.5], [-4.787, -14.11, 5.5], [-6.75, -5.866, 5.5], [-6.466, -0.872, 5.5], [-7.034, -10.86, 5.5], [-2.302, -9.988, 6.392], [-2.018, -4.994, 6.392], [-2.585, -14.982, 6.392], [-7.488, -10.045, 6.85], [-7.205, -5.051, 6.85], [-6.921, -0.057, 6.85], [-4.048, -9.931, 6.85], [-3.765, -4.937, 6.85], [-4.332, -14.925, 6.85], [-5.768, -9.989, 7.476], [-5.485, -4.994, 7.476], [-5.201, -0.0, 7.476], [-0.776, -8.458, 7.646], [-0.492, -3.464, 7.646], [-1.06, -13.452, 7.646], [-3.543, -6.525, 7.646], [-3.259, -1.53, 7.646], [-3.827, -11.519, 7.646], [-0.717, -6.025, 8.249], [-0.434, -1.031, 8.249], [-1.001, -11.019, 8.249], [-3.602, -8.957, 8.248], [-3.318, -3.963, 8.248], [-3.886, -13.951, 8.248], [-5.626, -7.491, 8.707], [-5.343, -2.497, 8.707], [-5.91, -12.485, 8.707], [-3.899, -7.464, 9.167], [-3.616, -2.469, 9.167], [-4.183, -12.458, 9.167], [-7.353, -7.519, 9.167], [-7.069, -2.525, 9.167], [-7.637, -12.513, 9.167], [-2.159, -7.491, 9.636], [-1.876, -2.497, 9.636], [-2.443, -12.486, 9.636], [-7.094, -8.992, 10.129], [-6.81, -3.998, 10.129], [-7.378, -13.987, 10.129], [-4.158, -5.99, 10.129], [-3.874, -0.996, 10.129], [-4.442, -10.984, 10.129], [-4.277, -8.464, 10.635], [-3.993, -3.47, 10.635], [-4.562, -13.457, 10.635], [-6.975, -6.519, 10.635], [-6.692, -1.524, 10.635], [-7.259, -11.513, 10.635], [-2.302, -9.989, 11.109], [-2.017, -4.994, 11.111], [-1.735, -0.0, 11.11], [-7.498, -10.019, 11.583], [-7.214, -5.026, 11.584], [-6.931, -0.031, 11.583], [-4.039, -9.957, 11.583], [-3.754, -4.963, 11.583], [-4.323, -14.95, 11.583], [-5.768, -9.988, 12.03], [-5.484, -4.996, 12.029], [-6.053, -14.981, 12.03], [-0.862, -8.526, 12.506], [-0.575, -3.535, 12.51], [-1.146, -13.52, 12.506], [-3.457, -6.456, 12.508], [-3.178, -1.46, 12.508], [-3.742, -11.45, 12.507], [-0.636, -5.966, 13.106], [-0.353, -0.97, 13.105], [-0.921, -10.959, 13.105], [-3.681, -9.018, 13.106], [-3.401, -4.025, 13.106], [-3.968, -14.011, 13.106], [-5.626, -7.492, 13.281], [-5.344, -2.5, 13.286], [-5.911, -12.483, 13.285], [-3.904, -7.433, 13.907], [-3.622, -2.439, 13.907], [-4.19, -12.425, 13.908], [-7.346, -7.553, 13.908], [-7.066, -2.554, 13.908], [-7.633, -12.545, 13.906], [-2.158, -7.49, 14.382], [-1.878, -2.498, 14.373], [-2.444, -12.483, 14.38], [-4.381, -6.573, 15.235], [-4.087, -1.578, 15.238], [-4.657, -11.554, 15.231], [-6.877, -8.44, 15.221], [-6.601, -3.398, 15.246], [-7.162, -13.422, 15.227], [-13.061, -17.657, 18.137], [-9.602, -17.667, 18.128], [-7.676, -20.654, 18.041], [-11.155, -20.652, 18.114], [-9.261, -23.646, 18.101], [-7.329, -26.654, 18.096], [-12.733, -23.651, 18.078], [-10.795, -26.649, 18.097], [-8.052, -14.669, 18.074], [-11.526, -14.655, 18.068], [-13.364, -15.682, 20.842], [-9.902, -15.694, 20.825], [-7.974, -18.709, 20.83], [-11.438, -18.708, 20.86], [-9.52, -21.685, 20.823], [-7.632, -24.694, 20.833], [-13.01, -21.695, 20.821], [-11.098, -24.678, 20.831], [-9.181, -27.691, 20.823], [-12.642, -27.688, 20.832], [-13.132, -17.646, 23.469], [-9.666, -17.646, 23.469], [-7.756, -20.643, 23.469], [-11.223, -20.643, 23.469], [-9.313, -23.639, 23.469], [-7.403, -26.636, 23.469], [-12.78, -23.639, 23.469], [-10.87, -26.636, 23.469], [-8.109, -14.65, 23.469], [-11.576, -14.65, 23.469], [-13.25, -15.649, 26.227], [-9.783, -15.649, 26.227], [-7.873, -18.645, 26.227], [-11.34, -18.645, 26.227], [-9.43, -21.642, 26.227], [-7.52, -24.638, 26.227], [-12.897, -21.642, 26.227], [-10.987, -24.638, 26.227], [-9.078, -27.635, 26.227], [-12.544, -27.635, 26.227]]}, "run_times": ["search of a film's placings with PET-MAD (136 atoms): 91 s on 16 vCPUs (AMD EPYC).", "r²SCAN+rVV10 relaxation of a slab, 5 runs (40 to 136 atoms): 27 to 484 s each on 16 vCPUs (AMD EPYC).", "r²SCAN+rVV10 levels of a slab (136 atoms): 165 s on 16 vCPUs (Intel Xeon)."]}